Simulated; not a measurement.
{"formula": "Na3PS4", "space_group": "P-42_1c", "property": "the electronic and static permittivities, Born charges and optical vibrations at Γ", "method": {"name": "the dielectric response, starting from the crystal as relaxed in r²SCAN0", "program": "our DFT code", "run_in": "r²SCAN0", "as_run": ["Our DFT code calculated the response to a field and the vibrations at Γ by perturbation theory in r²SCAN0, for the relaxed crystal. The force constants come from a coarser k-mesh than usual, and are corrected by the change that r²SCAN shows between the two."], "by_quantity": ["birefringence: r²SCAN0, of the electrons alone, at long wavelengths; in size", "refractive index: r²SCAN0, of the electrons alone, at long wavelengths"], "in_general": "Perturbation theory gives the electronic permittivity and, except in most magnets, the Born charges. Where it can't take the ground state's functional, another stands in. Harmonic vibrations give the ions' part. Against measurements, r²SCAN's electronic permittivity was typically 5% off (HSE06's 2%), at worst 31% high or 66% low, and the top frequency 3%. Across 120 crystals, r²SCAN's static permittivity was typically 4% off below 20, and 21% above. Our DFT code gives the electrons' response and force constants. A repeat uses VASP. Our own scripts take slopes where runs give only forces or Berry phases, impose symmetry and sum rules, find the modes, and apply Gonze and Lee's formulas."}, "notes": ["Our DFT code calculated the response to a field and the vibrations at Γ by perturbation theory in r²SCAN0, for the relaxed crystal. The force constants come from a coarser k-mesh than usual, and are corrected by the change that r²SCAN shows between the two."], "values": {"electronic_permittivity": 3.63, "static_permittivity": 9.4, "refractive_index": 1.906, "birefringence": 0.01, "lowest_optical_vibration_at_Γ_in_cm⁻¹": 28, "highest_vibration_at_Γ_without_the_longitudinal_shift_in_cm⁻¹": 586, "highest_vibration_at_Γ_with_the_longitudinal_shift_in_cm⁻¹": 590}, "structure": {"cell": {"a": 6.912, "c": 7.098}, "sites": [["Na", "2a", 0, 0, 0], ["Na", "4d", 0, 0.5, 0.085], ["P", "2b", 0, 0, 0.5], ["S", "8e", 0.1505, 0.1905, 0.3355]], "relaxed_in": "r²SCAN0", "starting_structure": "a measured one from the Crystallography Open Database"}, "notes_on_the_results": {"notes": ["Electronic permittivity ε∞, with the ions held: 3.65 in the plane of a and b and 3.61 along c, with a mean of 3.63. Well below the gap and above the vibrations, the mean gives a refractive index of 1.906, and the birefringence is 0.010, with the lower index for a field along c.", "Born charges in e, as means over directions: Na1 +1.22 (principal values +1.11, +1.11 and +1.44), Na2 +1.16 (principal values +1.04, +1.06 and +1.36), P +2.74, S −1.57 (principal values −2.24, −1.24 and −1.21).", "Static permittivity, with the ions free and the cell held: 9.75 in the plane of a and b and 8.60 along c, with a mean of 9.37. Of the 5.74 that the ions add to the mean, 1.96 comes from the vibration at 77 cm⁻¹ (kinetic energy 75% Na and 20% S), 0.91 from that at 93 cm⁻¹ (84% Na and 12% S) and 0.61 from that at 99 cm⁻¹ (59% S, 30% Na and 11% P). The lowest vibration that adds 0.1 or more is at 28 cm⁻¹ (66% Na and 32% S), and adds 0.11. The polar vibrations' mean frequency, weighted by what each adds and taken over inverse squares, is 91 cm⁻¹.", "Optical vibrations at Γ, without the longitudinal shift, run from 28 to 586 cm⁻¹, and number 45. The lowest one's kinetic energy is 66% Na and 32% S, and the highest one's 65% P and 34% S. With the field that a long polar wave brings, the highest frequency in any direction is 590 cm⁻¹."]}, "run_times": {"this_calculation": ["Our DFT code, r²SCAN0 DFPT Γ-point phonons with their ground state (16 atoms, 3×3×3 k-mesh): 12 min on 32 vCPUs (Intel Xeon).", "Our DFT code, r²SCAN DFPT Γ-point phonons with their ground state, 2 runs (16 atoms): 22 s (3×3×3 k-mesh) and 36 s (48 k-points) on 16 vCPUs (Intel Xeon).", "Our DFT code, r²SCAN0 single point (16 atoms, 3×3×3 k-mesh): 19 s on 16 vCPUs (Intel Xeon).", "Our DFT code, r²SCAN0 DFPT permittivity and Born charges with their ground state (16 atoms, 3×3×3 k-mesh): 2.7 min on 32 vCPUs (AMD EPYC).", "Together these used 8.3 vCPU-hours."]}}